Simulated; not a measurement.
{"formula": "Co(AsF3)2(AsF6)2", "space_group": "P2_1/c", "property": "band gap", "method": {"name": "HSE06, without phonons or spin–orbit coupling", "program": "dft", "known_error": "In our tests on 44 magnetic insulators of 3d metals, HSE06 missed the measured gap, mostly an edge of absorption, by 0.7 eV on average, and was usually too wide."}, "notes": ["Excitations within a partly filled d shell can absorb light far below this gap.", "The remaining notes are on the crystal's structure and ground state.", "r²SCAN+U+rVV10 can choose the wrong magnetic order, or give one to a crystal that really has none."], "caution": "The crystal's structure or ground state is in some doubt; see the notes after the results.", "values": {"band_gap_eV": 5.3, "gap_type": "direct", "valence_top_at": "Γ", "conduction_bottom_at": "Γ", "least_direct_gap_eV": 5.3, "sizes_of_the_largest_moments_within_atomic_spheres_μB": {"Co": 2.66}}, "structure": {"cell": {"a": 7.111, "b": 12.17, "c": 9.783, "beta": 133.21}, "sites": [["Co", "2a", 0, 0, 0], ["As", "2b", 0.5, 0, 0], ["As", "2d", 0.5, 0, 0.5], ["As", "4e", 0.0831, 0.2083, 0.5542], ["F", "4e", 0.0239, 0.1581, 0.9465], ["F", "4e", 0.0552, 0.7499, 0.3641], ["F", "4e", 0.2039, 0.0392, 0.2714], ["F", "4e", 0.2143, 0.0447, 0.7843], ["F", "4e", 0.3283, 0.5437, 0.5632], ["F", "4e", 0.3283, 0.5432, 0.0553], ["F", "4e", 0.3889, 0.2464, 0.7536], ["F", "4e", 0.4549, 0.6265, 0.4059], ["F", "4e", 0.4805, 0.6288, 0.92]], "relaxed_in": "r²SCAN+U+rVV10 (U = 2.3 eV on Co)", "starting_structure": "a calculated one from the Materials Project"}, "ground_state": {"method": "r²SCAN+U+rVV10", "program": "dft", "energy_above_hull_meV_per_atom": 0, "band_gap_eV": 4.13, "magnetic_order": "ferromagnetic", "kind_of_order_is_decided_in_this_method": false}, "notes_on_the_results": {"notes": ["Both edges belong to the minority spin.", "The remaining notes are on the crystal's structure and ground state.", "The magnetic order is undecided, since the lowest states are too close to rank with confidence. The spins lie 7.1 Å or more apart and hardly couple, so they would be paramagnetic at all but the lowest temperatures."]}, "run_times": {"this_property": ["HSE06 single point with band energies (46 atoms, 8 k-points, bands at 4 k-points, spin-polarised): 93 s on 32 vCPUs (AMD EPYC)."]}}